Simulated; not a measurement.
{"formula": "LaMnAsO", "space_group": "P4/nmm", "property": "relaxed structure and formation energy", "method": {"name": "r²SCAN", "program": "dft", "known_error": "On compounds other than oxides and halides in our tests, it missed measured formation enthalpies by 0.06 eV per atom and volumes by 1.6% on average. Its competing phases and elements may have used any of our builds. Put on one zero, their energies agreed within 0.13 meV per atom in nine of ten, but about one magnetic run in fifty ended in another state."}, "notes": ["A learned potential took the relaxation's first steps, and DFT finished it. No distortion of lower symmetry was looked for, except any that an order of spins or orbitals brings, so the crystal may be unstable against one.", "The hull is built from a list of measured and predicted phases of these elements, in the same method. Most of those were relaxed by a learned potential and then loosely by DFT, which in a few left the potential's cell as it was.", "In our tests the cohesive energies of 22 transition metals missed by 0.4 eV per atom on average, and a compound carries its elements' errors in proportion.", "Our list of phases has no other structure of this formula, so none was compared.", "r²SCAN can choose the wrong magnetic order, or give one to a crystal that really has none."], "caution": "Some of these results are doubtful; see the notes after them.", "values": {"formation_energy_eV_per_atom": -2.198, "energy_above_hull_meV_per_atom": 0, "cohesive_energy_eV_per_atom": 5.42, "band_gap_eV": 1.02, "gap_is_direct": false, "least_direct_gap_eV": 1.25, "density_g_per_cm3": 6.15, "volume_Å3_per_atom": 19.24, "magnetic_order": "antiferromagnetic", "kind_of_order_is_decided_in_this_method": true, "net_moment_μB_per_formula_unit": 0.0, "dimensions_of_bonding": 3, "is_polar": false, "nearest_neighbours_Å": {"La–O": 2.38, "Mn–As": 2.55}, "neighbours": {"La": "4 O at 2.38 Å and 4 As at 3.44 Å [LaO₄As₄ square antiprism]", "Mn": "4 As at 2.55 Å and 4 Mn at 2.91 Å [MnAs₄ tetrahedron]", "As": "4 Mn at 2.55 Å and 4 La at 3.44 Å", "O": "4 La at 2.38 Å"}, "shortest_distances_of_other_pairs_Å": {"La–La": 3.78, "La–Mn": 3.92}, "lowest_mixture_of_other_formulas": [{"formula": "La2O3", "space_group": "P-3m1", "share_of_atoms": 0.329, "formation_energy_eV_per_atom": -3.683, "structure_is_from": "the Materials Project"}, {"formula": "LaMn2As2", "space_group": "P-3m1", "share_of_atoms": 0.329, "formation_energy_eV_per_atom": -0.996, "structure_is_from": "our own calculations"}, {"formula": "Mn3As2", "space_group": "Ibam", "share_of_atoms": 0.197, "formation_energy_eV_per_atom": -0.43, "structure_is_from": "our own calculations"}, {"formula": "La4As3O4", "space_group": "Amm2", "share_of_atoms": 0.145, "formation_energy_eV_per_atom": -2.764, "structure_is_by_analogy": true}], "energy_above_that_mixture_meV_per_atom": -174}, "measured": ["Measured: band gap 1.1 eV (ZrCuSiAs type, approximate value).", "Measured: band gap 1.07 eV (tetragonal, ceramic, DC resistivity).", "Measured: band gap 1.0 eV (approximate)."], "structure": {"origin_choice": 2, "cell": {"a": 4.118, "c": 9.075}, "sites": [["La", "2c", 0.25, 0.25, 0.3675], ["Mn", "2a", 0.75, 0.25, 0], ["As", "2c", 0.25, 0.25, 0.835], ["O", "2b", 0.75, 0.25, 0.5]], "relaxed_in": "r²SCAN", "before_relaxation": {"source": "a calculated one from the Open Quantum Materials Database", "space_group": "P4/nmm", "origin_choice": 2, "cell": {"a": 4.182, "c": 9.109}, "sites": [["La", "2c", 0.25, 0.25, 0.3718], ["Mn", "2a", 0.75, 0.25, 0], ["As", "2c", 0.25, 0.25, 0.8211], ["O", "2b", 0.75, 0.25, 0.5]]}}, "notes_on_the_results": {"notes": ["Through its 4 As and 4 O, La shares faces with 4 La, edges with 4 La and 4 Mn, and corners with 4 La and 8 Mn. Through its 4 As, Mn shares edges with 4 La and 4 Mn, and corners with 8 La and 4 Mn (Mn–As–Mn 108°).", "The formation energy is relative to double hcp La, antiferromagnetic δ-Mn (lower in r²SCAN than its usual form), black As (not its usual form) and O₂ molecules.", "The relaxed crystal is itself among the listed phases, one from our own calculations.", "The band gap is indirect, from Γ to M. The least direct gap lies at a point near k = (0, 0, 0.3). Here k is in the reciprocal axes of the conventional cell.", "Without a U, the gap in r²SCAN of a compound with moments on an open d shell can be several times too narrow."]}, "run_times": {"relaxation_and_ground_state": ["r²SCAN single point, 8 runs (8 atoms, spin-polarised): from 8 s (64 k-points) to 22 s (576 k-points) on 4 vCPUs (AMD EPYC), summing to 1.8 min.", "r²SCAN single point, 7 runs (spin-polarised, light settings): from 8 s (16 atoms, 196 k-points) to 26 s (32 atoms, 96 k-points) on 16 vCPUs (AMD EPYC), summing to 87 s.", "r²SCAN relaxation (8 atoms, 256 k-points, spin-polarised, 6 steps): 11 s on 16 vCPUs (AMD EPYC).", "r²SCAN relaxation (8 atoms, 64 k-points, spin-polarised, 6 steps): 17 s on 4 vCPUs (AMD EPYC).", "r²SCAN single point with band energies (8 atoms, 256 k-points, bands at 63 k-points, spin-polarised): 12 s on 16 vCPUs (AMD EPYC).", "r²SCAN single point with band energies, 2 runs (8 atoms, 256 k-points, spin-polarised): 20 s (bands at 6 k-points) and 21 s (bands at 15 k-points) on 4 vCPUs (AMD EPYC).", "Together these used 41 vCPU-minutes."]}}